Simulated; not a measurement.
{"formula": "BiCu2F6", "space_group": "C2/m", "property": "phonon spectrum", "method": {"name": "harmonic phonons by finite displacements in r²SCAN", "program": "The DFT code for the forces and phonopy 4.13 for the interpolation, with our own scripts for the force constants and sums", "known_error": "In our tests on crystals that r²SCAN makes magnetic metals, the highest optical frequency at Γ, without any longitudinal shift, was typically 4% from the measured one and at worst 19% (12 crystals), but it gave a stable ferromagnet (hcp Co) a large imaginary mode in two programs."}, "notes": ["The force constants are from frozen waves at 6 distinct wavevectors, on a superlattice that is at least 8 Å across. The softest waves were calculated again with more k-points.", "The electrons are smeared by 0.15 eV, which weakens any anomaly that comes from the Fermi surface.", "The sums over the modes are given whether or not the crystal survives to each temperature, and leave out anharmonicity, thermal expansion, the electrons' part and the spins' part.", "The k-points can move a metal's low modes far: in our tests a denser mesh raised one by half in one metal, and made a large imaginary one real in another.", "The spectrum is that of this magnetic state, and weak moments that the real metal lacks could hide an instability.", "An instability that the Fermi surface causes between the calculated wavevectors could be missed, as could a weak one to a uniform strain.", "The Debye temperature is that of a Debye spectrum with the same mean frequency, and can lie far from the usual one, which rests on the sound waves.", "Wavevectors q are in the reciprocal axes of the conventional cell.", "The vibrations are calculated without spin–orbit coupling, which can shift them with such heavy atoms.", "The remaining notes are on the crystal's structure and ground state.", "Without a U, r²SCAN can turn an insulating oxide or halide with moments into a metal.", "r²SCAN can give a metal moments that are too large, or that the real one lacks, and can choose the wrong order."], "caution": "Some of these results are doubtful; see the notes after them.", "structure": {"cell": {"a": 10.885, "b": 4.017, "c": 7.294, "beta": 126.56}, "sites": [["Bi", "2a", 0, 0, 0], ["Cu", "4i", 0.1805, 0, 0.6238], ["F", "4i", 0.0045, 0, 0.6906], ["F", "4i", 0.2648, 0, 0.3468], ["F", "4i", 0.3627, 0, 0.9454]], "relaxed_in": "r²SCAN", "starting_structure": "a calculated one from the Alexandria database"}, "values": {"has_imaginary_modes": null, "highest_frequency_cm-1": 472, "optical_frequencies_at_gamma_cm-1": [60, 71, 75, 98, 106, 122, 128, 129, 141, 157, 173, 180, 215, 216, 254, 268, 279, 295, 297, 351, 370, 381, 408, 445], "frequencies_at_zone_boundary_cm-1": {"q = (1, 0, 1/2)": [8, 37, 67, 70, 74, 82, 85, 107, 109, 118, 134, 141, 170, 178, 183, 237, 240, 256, 279, 285, 297, 298, 351, 370, 394, 403, 412], "q = (1, 0, 0)": [25, 38, 45, 67, 83, 91, 96, 113, 126, 132, 137, 140, 140, 167, 183, 224, 227, 251, 269, 277, 278, 304, 356, 360, 366, 389, 472], "q = (1/2, 1/2, 1/2)": [36, 64, 84, 85, 100, 101, 114, 118, 121, 142, 143, 163, 179, 199, 207, 222, 227, 231, 235, 253, 286, 302, 321, 323, 375, 399, 437], "q = (0, 0, 1/2)": [37, 41, 67, 69, 83, 85, 100, 103, 115, 123, 128, 130, 155, 165, 179, 229, 233, 257, 258, 278, 308, 322, 337, 355, 367, 395, 468], "q = (1/2, 1/2, 0)": [39, 47, 70, 78, 102, 109, 111, 119, 130, 142, 145, 163, 181, 194, 213, 215, 216, 226, 233, 240, 257, 299, 322, 341, 379, 390, 453]}, "dispersion_cm-1": {"(ζ, 0, 0)": {"ζ = 0": [0, 0, 0, 60, 71, 75, 98, 106, 122, 128, 129, 141, 157, 173, 180, 215, 216, 254, 268, 279, 295, 297, 351, 370, 381, 408, 445], "ζ = 1/2*": [26, 28, 59, 68, 70, 78, 92, 115, 116, 122, 133, 140, 163, 167, 181, 216, 232, 242, 263, 277, 278, 330, 348, 353, 369, 404, 462], "ζ = 1": [25, 38, 45, 67, 83, 91, 96, 113, 126, 132, 137, 140, 140, 167, 183, 224, 227, 251, 269, 277, 278, 304, 356, 360, 366, 389, 472]}, "(0, ζ, 0)": {"ζ = 0": [0, 0, 0, 60, 71, 75, 98, 106, 122, 128, 129, 141, 157, 173, 180, 215, 216, 254, 268, 279, 295, 297, 351, 370, 381, 408, 445], "ζ = 1/2*": [41, 51, 69, 79, 100, 105, 121, 126, 128, 136, 144, 162, 183, 196, 212, 215, 216, 221, 239, 240, 259, 300, 319, 343, 380, 384, 454], "ζ = 1": [25, 38, 45, 67, 83, 91, 96, 113, 126, 132, 137, 140, 140, 167, 183, 224, 227, 251, 269, 277, 278, 304, 356, 360, 366, 389, 472]}, "(0, 0, ζ)": {"ζ = 0": [0, 0, 0, 60, 71, 75, 98, 106, 122, 128, 129, 141, 157, 173, 180, 215, 216, 254, 268, 279, 295, 297, 351, 370, 381, 408, 445], "ζ = 1/4*": [26, 27, 55, 64, 69, 78, 97, 101, 123, 124, 126, 148, 155, 165, 180, 221, 239, 252, 264, 278, 280, 319, 353, 354, 369, 408, 457], "ζ = 1/2": [37, 41, 67, 69, 83, 85, 100, 103, 115, 123, 128, 130, 155, 165, 179, 229, 233, 257, 258, 278, 308, 322, 337, 355, 367, 395, 468]}}, "density_of_states": {"bin_width_cm-1": 25, "percent_of_modes": [1, 5, 7, 8, 13, 9, 7, 4, 6, 8, 7, 5, 5, 5, 4, 4, 1, 2, 2]}, "mean_frequency_cm-1": 201, "mean_frequency_by_element_cm-1": {"Bi": 94, "Cu": 158, "F": 233}, "debye_temperature_of_the_mean_frequency_K": 385, "widest_gap_cm-1": 0, "zero_point_energy_meV_per_atom": 37.3, "vibrational_free_energy_meV_per_atom": {"50 K": 37, "100 K": 33, "200 K": 14, "298 K": -14, "600 K": -142, "1000 K": -371}, "vibrational_entropy_J_per_K_mol_atoms": {"50 K": 4.1, "100 K": 11.2, "200 K": 23.2, "298 K": 31.9, "600 K": 48.4, "1000 K": 60.9}, "isochoric_heat_capacity_J_per_K_mol_atoms": {"50 K": 6.7, "100 K": 13.8, "200 K": 20.5, "298 K": 22.7, "600 K": 24.3, "1000 K": 24.7}, "isochoric_specific_heat_at_298_K_J_per_g_K": 0.453, "mean_on_site_force_constant_N_per_m": {"Bi": 157, "Cu": 132, "F": 73}, "rms_displacement_along_one_axis_at_298_K_Å": null, "rms_displacement_along_one_axis_at_0_K_Å": null, "rms_displacement_by_axis_at_298_K_Å": null}, "ground_state": {"method": "r²SCAN", "program": "dft", "energy_above_hull_meV_per_atom": 100, "magnetic_order": "ferromagnetic", "kind_of_order_is_decided_in_this_method": false}, "notes_on_the_results": {"notes": ["No mode is imaginary at the wavevectors that were calculated. Between them the interpolation dips to 24i cm⁻¹ in a few modes, which is probably its own error. Calculated directly at q = (1/5, 1/5, −1/5), where it gave 20i, the lowest mode is 21 cm⁻¹.", "The mode of 8 cm⁻¹ at q = (1, 0, 1/2) is within the calculation's noise of zero, and so might be imaginary.", "The zone's boundary is listed only where a wave doubles the cell. The softest mode there has 47% of its kinetic energy on Bi, 30% on Cu and 23% on F, and moves the atoms mostly along b.", "The spectrum has no gap wider than 6 cm⁻¹.", "The displacements are unsettled and may be far off, and the sums at 50 to 200 K are less sure than the rest, since they rest on the longest waves, which the interpolation makes too soft.", "It's calculated as a metal, without LO–TO splitting, so if the real crystal has a gap, the top of each band of modes may be too low.", "The forces are those of its calculated ferromagnetic order at 0 K.", "The dispersion's lines are in the reciprocal axes of the conventional cell, and run from Γ up to the wave that doubles the primitive cell. A point with * is interpolated, which is least sure for the lowest branches, and can make a real mode imaginary. On a superlattice under 10 Å across, a low mode with * can be off by half or more, as one was in our test of HfVGe. Here the interpolation may well make the lowest modes too soft.", "The remaining notes are on the crystal's structure and ground state.", "The magnetic order is undecided, since the lowest states are too close to rank with confidence."]}, "run_times": {"this_property": ["r²SCAN single point, 117 runs (spin-polarised): from 22 s (9 atoms, 504 k-points) to 4.4 min (45 atoms, 96 k-points) on 16 vCPUs (AMD EPYC), summing to 2.8 h.", "phonopy, phonon spectrum and thermal properties from given force constants (9 atoms): 3 s on 4 vCPUs (AMD EPYC).", "phonopy, phonon density of states from given force constants (9 atoms): 2 s on 4 vCPUs (AMD EPYC).", "phonopy, phonon dispersion from given force constants (9 atoms): 2 s on 4 vCPUs (AMD EPYC).", "Together these used 44 vCPU-hours."]}}